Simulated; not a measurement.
{"formula": "Mn3Ni", "space_group": "P6_3/mmc", "property": "orbital make-up of the electronic states", "method": {"name": "r²SCAN, with Löwdin's projections of the states", "program": "our DFT code", "known_error": "In our tests on 61 crystals, our DFT code and VASP agreed within 0.05 eV on a centre and 1 point on a share nine times in ten, but another choice of orbitals often changes a share by 10 to 60% of itself, and typically moves a centre by 0.1 eV, or by 0.3 for an early metal's d and 0.7 for a metal's p."}, "notes": ["Our DFT code projects the states on free atoms' orbitals, made orthogonal by Löwdin's method, and our own script averages over energy, so counts and shares are approximate.", "A shell's centre is the mean energy of the middle 80% of its filled states, over all its element's atoms, and its marks are the means around their 10% and 90% points. Its count includes its share of the bonds, so a formally empty shell has one too.", "Energies are from the Fermi level, and states are counted down to −12 eV. A shell may have gaps between its marks, so its centre is a mean and needn't be a level. Weight in a distant band can pull a mark far out, and the centre too.", "Densities of states are of both spins, and are converged to about 5%, except beside narrow peaks and in dips. Those at the Fermi level are averaged over about 0.1 eV, so beside a steep edge they take in its tail.", "The rest of the states lies in shells that aren't named, such as most elements' outer s, or in no orbital, as between the atoms. Most metals' empty p shells aren't projected on, so their neighbours' counts and shares take in part of that weight.", "The remaining notes are on the crystal's structure and ground state.", "r²SCAN can give a metal moments that are too large, or that the real one lacks, and can choose the wrong order.", "r²SCAN's large moments on Mn made several metals' volumes over 5% too large in our tests."], "caution": "The crystal's structure or ground state is in some doubt; see the notes after the results.", "structure": {"cell": {"a": 5.273, "c": 4.309}, "sites": [["Mn", "6h", 0.8291, 0.6582, 0.25], ["Ni", "2c", "1/3", "2/3", 0.25]], "relaxed_in": "r²SCAN", "starting_structure": "a calculated one from the Open Quantum Materials Database"}, "values": {"filled_shells": {"Mn 3d": {"electrons_per_atom": 5.6, "centre_eV": -3.3, "lower_mark_eV": -4.7, "upper_mark_eV": -1.3}, "Ni 3d": {"electrons_per_atom": 8.9, "centre_eV": -2.2, "lower_mark_eV": -3.9, "upper_mark_eV": -1.2}}, "states_at_the_fermi_level_per_eV_per_atom": 0.43, "mean_states_per_eV_per_atom_in_ranges_from_the_fermi_level": {"−1.5 to 0 eV": 0.76, "−0.3 to 0 eV": 0.52, "0 to 0.3 eV": 0.45, "0 to 1.5 eV": 1.08}, "shares_at_the_fermi_level_percent": {"Mn 3d": 61, "Ni 3d": 15, "the rest": 25}, "states_at_the_fermi_level_per_eV_per_atom_of_its_element": {"Mn 3d": 0.35, "Ni 3d": 0.25}}, "ground_state": {"method": "r²SCAN", "program": "our DFT code", "energy_above_hull_meV_per_atom": 22, "magnetic_order": "ferrimagnetic"}, "notes_on_the_results": {"notes": ["Within 1.5 eV of the Fermi level the density of states, per eV and atom and averaged over about 0.1 eV, is highest (1.68) at +1.05 eV. Within 1.5 eV of the Fermi level it is lowest (0.40) at +0.10 eV.", "The remaining notes are on the crystal's structure and ground state.", "Another structure of this formula, one built by analogy with a form of Mn₃Fe, in space group P4/mmm, lies 15 meV per atom below the crystal.", "A non-collinear magnetic order, of which none was calculated, is likely to be lower.", "In its magnetic order, a distortion strains the crystal by up to 0.7% and shifts atoms by up to 0.07 Å, which is averaged out in the structure that is given."]}, "run_times": {"this_property": ["Our DFT code, r²SCAN single point with density of states (8 atoms, 8×8×8 k-mesh, 2,940-point k-mesh for the density of states, spin-polarised): 55 s on 16 vCPUs (AMD EPYC)."]}}